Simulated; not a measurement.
{"formula": "Ti4NbPd3", "space_group": "P4/mmm", "property": "magnetic ground state among collinear orders", "method": {"name": "r²SCAN", "program": "dft", "known_error": "On metals with no moment on V to Ni or in an f shell in our tests, it told rightly whether a magnet has a net moment or is an antiferromagnet in 4 of 7, gave moments to 7 of 18 that have no magnetic order, and made weak magnets' moments several times too large. Its competing phases and elements may have used any of our builds. Put on one zero, their energies agreed within 0.13 meV per atom in nine of ten, but about one magnetic run in fifty ended in another state."}, "notes": ["The moments are spins alone, and a site's is that within a sphere whose radius is about 0.4 of its atom's shortest bond.", "A label such as Ti1 counts that element's sites, in the structure's order.", "r²SCAN can give a metal moments that are too large, or that the real one lacks, and can choose the wrong order."], "caution": "Some of these results are doubtful; see the notes after them.", "structure": {"cell": {"a": 3.277, "c": 11.998}, "sites": [["Ti", "2g", 0, 0, 0.1288], ["Ti", "2g", 0, 0, 0.3806], ["Nb", "1c", 0.5, 0.5, 0], ["Pd", "1d", 0.5, 0.5, 0.5], ["Pd", "2h", 0.5, 0.5, 0.2621]], "relaxed_in": "r²SCAN", "starting_structure": "a calculated one from the Alexandria database"}, "values": {"magnetic_order": "antiferromagnetic", "kind_of_order_is_decided_in_this_method": true, "net_moment_μB_per_formula_unit": 0.0, "site_moments_μB": {"Ti1": [0.47, -0.47], "Ti2": [0.75, -0.75]}, "list_of_orders": [{"order": "the ground state's order (spins opposed in none of the Ti2–Ti2 pairs at 2.87 Å, all of the Ti1–Ti1 pairs at 3.09 Å and all of the Ti2–Ti2 pairs at 3.27 Å)", "energy_meV_per_magnetic_atom": -8.4}, {"order": "spins opposed in none of the Ti2–Ti2 pairs at 2.87 Å and half at 3.27 Å (0.5 μB on only half of the Ti)", "energy_meV_per_magnetic_atom": -5.7}, {"order": "spins opposed in none of the Ti2–Ti2 pairs at 2.87 Å and all at 3.27 Å (0.7 μB on only half of the Ti)", "energy_meV_per_magnetic_atom": -5.4}, {"order": "parallel spins (0.5 μB on only half of the Ti)", "energy_meV_per_magnetic_atom": 0}, {"order": "spins opposed in all of the Ti2–Ti2 pairs at 2.87 Å, all of the Ti1–Ti1 pairs at 3.09 Å and all of the Ti2–Ti2 pairs at 3.27 Å (0.4 μB on Ti)", "energy_meV_per_magnetic_atom": 16.8}]}, "ground_state": {"method": "r²SCAN", "program": "dft", "energy_above_hull_meV_per_atom": 50}, "notes_on_the_results": {"notes": ["By their coarse meshes of k-points, the list's energies can be several meV off.", "Spins are parallel out to 3.02 Å, and opposed in all of the Ti1–Ti1 pairs at 3.09 Å and in all at 3.28 Å.", "This is the lowest state found from 14 collinear starts. The list's distances and energies, per Ti, are from rougher runs with fewer k-points, on the structure relaxed from parallel spins. With the two compared states relaxed and with the full k-points, this state lies 9.7 meV per Ti below parallel spins. The list leaves out further states, from −3.2 up."]}}